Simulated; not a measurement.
{"formula": "KHgSbS3", "space_group": "C2/c", "property": "Bader charges", "method": {"name": "r²SCAN+rVV10, with Bader's analysis of the density", "program": "our DFT code", "known_error": "In our tests on over 100 crystals, our DFT code's and VASP's mean charges of an element differed by 0.01 e in the median, and by about 0.3 e at most, in perchlorates, where our DFT code's match a calculation with all the electrons."}, "notes": ["A Bader charge is not an oxidation state: in a salt it's usually smaller, and in an alloy it also counts how the atoms share the space.", "Our own script averages the atoms' charges, and gives any maximum of the density on a bond between two like atoms of a non-metal or metalloid to those atoms.", "The values leave out spin–orbit coupling.", "The remaining notes are on the crystal's structure and ground state.", "The gap in r²SCAN+rVV10 is typically 20 to 30% too narrow, by our tests."], "values": {"mean_charges_e": {"K": 0.82, "Hg": 0.61, "Sb": 1.16, "S": -0.86}, "mean_basin_volumes_Å3": {"K": 20.6, "Hg": 23.5, "Sb": 26.3, "S": 29.3}}, "structure": {"cell": {"a": 9.018, "b": 8.582, "c": 16.936, "beta": 104.74}, "sites": [["K", "8f", 0.1791, 0.0677, 0.0798], ["Hg", "4e", 0, 0.3021, 0.25], ["Hg", "4e", 0, 0.8196, 0.25], ["Sb", "8f", 0.1696, 0.4175, 0.5942], ["S", "8f", 0.0287, 0.2255, 0.8972], ["S", "8f", 0.1092, 0.256, 0.3971], ["S", "8f", 0.2359, 0.4976, 0.7339]], "relaxed_in": "r²SCAN+rVV10", "starting_structure": "a measured one from the Crystallography Open Database"}, "ground_state": {"method": "r²SCAN+rVV10", "program": "our DFT code", "energy_above_hull_meV_per_atom": 1, "magnetic_order": "none"}, "run_times": {"this_property": ["Our DFT code, r²SCAN+rVV10 single point with Bader charges (24 atoms, 75 k-points): 31 s on 16 vCPUs (AMD EPYC)."]}}